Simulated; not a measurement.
{"formula": "HoB4", "space_group": "P4/mbm", "property": "relaxed structure and formation energy", "method": {"name": "r²SCAN", "program": "our DFT code", "known_error": "On compounds of trivalent lanthanides with 4f in the core in our tests, it missed measured volumes by 1.5% and five formation enthalpies by 0.1 eV per atom on average. Its competing phases and elements may have used one too. Put on one zero, their energies agreed within 0.13 meV per atom in nine of ten, but about one magnetic run in fifty ended in another state."}, "notes": ["A learned potential took the relaxation's first steps, and DFT finished it. No distortion of lower symmetry was looked for, except any that an order of spins or orbitals brings, so the crystal may be unstable against one.", "The hull is built from a list of measured and predicted phases of these elements, in the same method. Most of those were relaxed by a learned potential and then loosely by DFT, which in a few left the potential's cell as it was.", "The states at the Fermi level are averaged over about 0.1 eV.", "A label such as B1 counts that element's sites, in the structure's order.", "Our list of phases has no other structure of this formula, so none was compared.", "Ho is calculated as trivalent, with its 4f electrons held in the core, so their moment and levels are left out. Its PAW file is pslibrary's, regenerated with an added f projector that was set by agreement with VASP.", "Holding 4f in the core leaves false steps in formation energy from one lanthanide to the next. The energy above the hull mostly cancels these steps. A frozen 4f shell overstates the lanthanides' contraction. In our r²SCAN tests against measured cells, insulators' volumes were typically 2% too large with Pr or Nd and 1 to 2% too small with Dy to Tm, against 0.5% too large with Y, La or Lu."], "structure": {"cell": {"a": 7.071, "c": 3.998}, "sites": [["Ho", "4g", 0.1821, 0.6821, 0], ["B", "4e", 0, 0, 0.203], ["B", "4h", 0.4127, 0.9127, 0.5], ["B", "8j", 0.0386, 0.1761, 0.5]], "relaxed_in": "r²SCAN", "before_relaxation": {"source": "a calculated one from the Materials Project", "space_group": "P4/mbm", "cell": {"a": 7.075, "c": 4.001}, "sites": [["Ho", "4g", 0.1818, 0.6818, 0], ["B", "4e", 0, 0, 0.2027], ["B", "4h", 0.413, 0.913, 0.5], ["B", "8j", 0.0384, 0.1761, 0.5]]}}, "values": {"formation_energy_eV_per_atom": -0.671, "energy_above_hull_meV_per_atom": 0, "band_gap_eV": 0.0, "states_at_fermi_level_per_eV_per_atom": 0.1, "unenhanced_sommerfeld_coefficient_mJ_per_K2_per_mol_of_atoms": 0.23, "density_g_per_cm3": 6.92, "volume_Å3_per_atom": 10.0, "magnetic_order_without_4f_moments": "none", "dimensions_of_bonding": 3, "is_polar": false, "nearest_neighbours_Å": {"B–B": 1.62, "Ho–B": 2.71}, "neighbours": {"Ho": "18 B at 2.71 to 3.05 Å and 5 Ho (1 at 3.64 and 4 at 3.66 Å)", "B1": "5 B (1 at 1.62 and 4 at 1.74 Å) and 4 Ho at 2.71 Å", "B2": "3 B (2 at 1.71 and 1 at 1.75 Å) and 6 Ho (4 at 2.84 and 2 at 3.05 Å)", "B3": "5 B (1 at 1.71, 2 at 1.74 and 2 at 1.80 Å) and 4 Ho (2 at 2.73 and 2 at 2.81 Å)"}, "lowest_mixture_of_other_formulas": [{"formula": "HoB6", "space_group": "Pm-3m", "share_of_atoms": 0.6, "formation_energy_eV_per_atom": -0.447, "structure_is_from": "the Materials Project"}, {"formula": "Ho2B5", "space_group": "P2_1/c", "share_of_atoms": 0.4, "formation_energy_eV_per_atom": -0.688, "structure_is_by_analogy": true}], "energy_above_that_mixture_meV_per_atom": -128}, "measured": ["The measured magnetic order is antiferromagnetic, in a non-collinear pattern, by neutron diffraction, on a powder, at low temperature (quoted by Brunt et al., Scientific Reports, 2018). The calculation holds the 4f electrons of Ho in the core, and so leaves out their moments.", "The measured Néel temperature is 7.1 K (quoted by Biswas et al., arXiv:1310.8402, 2013). The calculation holds the 4f electrons of Ho in the core, and so leaves out their moments.", "The measured effective moment of the f ion is 10.6 μB, along c, fitted above 50 K, from the magnetic susceptibility, on a single crystal (Brunt et al., Physical Review B, 2017).", "The measured bulk modulus is 195 GPa, by high-pressure x-ray diffraction (Waskowska et al., Acta Materialia, 2011).", "Another published value of the bulk modulus is 177.7 GPa, with its pressure derivative fixed at 4, at room temperature, by high-pressure x-ray diffraction, on a powder (Yusa and Iga, 2025).", "A real order can be non-collinear, or repeat over a longer distance than any of the few arrangements that are calculated.", "Measured: density 6.79 g/cm³ (X-ray).", "Measured: density 6.87 g/cm³ (X-ray lattice parameters).", "Measured: density 6.87 g/cm³ (tetragonal, theoretical density)."], "notes_on_the_results": {"notes": ["The formation energy is relative to hcp Ho (taken without spin, though weak 5d moments would lower it by about 20 meV per atom) and α-rhombohedral B.", "The relaxed crystal is itself among the listed phases, one from the Materials Project, and the Materials Project or the COD lists a sample in its space group.", "No moments survive from a start with parallel spins.", "Its electrons could fill whole bands, but these overlap the next by at least 0.86 eV."]}, "run_times": {"relaxation_and_ground_state": ["The learned potential PET-OMat, first guess at the structure, which DFT may not use (20 atoms): 10 s on 4 vCPUs (AMD EPYC).", "Our DFT code, r²SCAN single point, 3 runs (20 atoms): from 7 s (160 k-points, light settings) to 12 s (160 k-points, spin-polarised, light settings) on 4 vCPUs (AMD EPYC), summing to 29 s.", "Our DFT code, r²SCAN single point (20 atoms, 448 k-points): 7 s on 16 vCPUs (AMD EPYC).", "Our DFT code, r²SCAN relaxation (20 atoms, 192 k-points, 6 steps): 8 s on 16 vCPUs (AMD EPYC).", "Our DFT code, r²SCAN single point with band energies (20 atoms, 216 k-points, bands at 127 k-points): 11 s on 16 vCPUs (AMD EPYC).", "Together these used 9.5 vCPU-minutes."]}}